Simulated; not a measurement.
{"formula": "C4H9Cl3Sn", "space_group": "P2_1/m", "property": "electric field gradients and quadrupole couplings", "method": {"name": "r²SCAN+rVV10", "program": "dft", "known_error": "In our tests on 74 crystals, 83 quadrupole couplings of various elements lay typically 10% from the measured ones, and within 25% four times in five, though small ones can be far off."}, "notes": ["The gradients are for atoms at rest. Vzz is the tensor's principal value of largest size. A coupling is the size of eQVzz/h, for the isotope's tabulated quadrupole moment Q (Stone, IAEA, INDC(NDS)-0833, 2021). A site's number counts its element's sites in the structure's order.", "Spin–orbit coupling is left out, which can move the gradients at and beside Sn. In our tests it moved some heavy elements' by next to nothing, and Bi's in Bi₂Se₃ by over half.", "Our tests had no ²H. Where water or a CH₃, NH₃ or NH₄ group turns, a measured coupling is an average, and can be far smaller.", "The remaining notes are on the crystal's structure and ground state.", "In a crystal of molecules, the gap in r²SCAN+rVV10 was typically 35 to 45% narrower than by G₀W₀ in our tests."], "structure": {"cell": {"a": 6.172, "b": 9.932, "c": 7.676, "beta": 112.59}, "sites": [["Sn", "2e", 0.0711, 0.25, 0.0025], ["C", "2e", 0.0451, 0.25, 0.7062], ["C", "2e", 0.7859, 0.25, 0.5802], ["C", "4f", 0.171, 0.1235, 0.6845], ["H", "2e", 0.772, 0.25, 0.4335], ["H", "4f", 0.0873, 0.0314, 0.7048], ["H", "4f", 0.1659, 0.1229, 0.54], ["H", "4f", 0.305, 0.6605, 0.4006], ["H", "4f", 0.3548, 0.1221, 0.7806], ["Cl", "2e", 0.7325, 0.25, 0.0727], ["Cl", "4f", 0.2821, 0.0679, 0.1893]], "relaxed_in": "r²SCAN+rVV10", "starting_structure": "a measured one from the Crystallography Open Database"}, "values": {"sites": {"Sn": {"Vzz_1e21_V_per_m2": -23.3, "asymmetry": 0.06}, "C1": {"Vzz_1e21_V_per_m2": 3.33, "asymmetry": 0.0}, "C2": {"Vzz_1e21_V_per_m2": 1.08, "asymmetry": 0.03}, "C3": {"Vzz_1e21_V_per_m2": 1.14, "asymmetry": 0.28}, "H1": {"Vzz_1e21_V_per_m2": 2.7, "asymmetry": 0.04, "isotope": "2H", "quadrupole_coupling_size_MHz": 0.187, "highest_NQR_line_MHz": 0.142}, "H2": {"Vzz_1e21_V_per_m2": 2.77, "asymmetry": 0.04, "isotope": "2H", "quadrupole_coupling_size_MHz": 0.192, "highest_NQR_line_MHz": 0.146}, "H3": {"Vzz_1e21_V_per_m2": 2.7, "asymmetry": 0.03, "isotope": "2H", "quadrupole_coupling_size_MHz": 0.187, "highest_NQR_line_MHz": 0.142}, "H4": {"Vzz_1e21_V_per_m2": 2.79, "asymmetry": 0.03, "isotope": "2H", "quadrupole_coupling_size_MHz": 0.193, "highest_NQR_line_MHz": 0.146}, "H5": {"Vzz_1e21_V_per_m2": 2.75, "asymmetry": 0.04, "isotope": "2H", "quadrupole_coupling_size_MHz": 0.19, "highest_NQR_line_MHz": 0.145}, "Cl1": {"Vzz_1e21_V_per_m2": 20.1, "asymmetry": 0.09, "Vzz_axis": "towards a neighbouring Sn", "isotope": "35Cl", "quadrupole_coupling_size_MHz": 39.6, "highest_NQR_line_MHz": 19.8}, "Cl2": {"Vzz_1e21_V_per_m2": 19.1, "asymmetry": 0.06, "Vzz_axis": "towards a neighbouring Sn", "isotope": "35Cl", "quadrupole_coupling_size_MHz": 37.6, "highest_NQR_line_MHz": 18.8}}}, "ground_state": {"method": "r²SCAN+rVV10", "program": "dft", "energy_above_hull_meV_per_atom": 38, "magnetic_order": "none"}, "notes_on_the_results": {"notes": ["By Löwdin's projections, Cl1's p orbital along the axis of Vzz holds 1.57 electrons, and the two across it 1.93 each on average; Cl2's p orbital along the axis of Vzz holds 1.59 electrons, and the two across it 1.93 each on average. These counts move charge from anions to cations, so they compare only between sites with like neighbours, and to about 0.03 electron. In our tests such counts followed large changes of a gradient, but not always those of about 10%.", "The remaining notes are on the crystal's structure and ground state.", "Its volume ends 5% smaller than in the measured structure from which it began. The calculation leaves out thermal and zero-point expansion."]}, "run_times": {"this_property": ["r²SCAN+rVV10 single point with electric field gradients (34 atoms, 108 k-points): 12 s on 16 vCPUs (AMD EPYC).", "r²SCAN+rVV10 single point (34 atoms, 108 k-points): 18 s on 16 vCPUs (AMD EPYC).", "Together these used 8.0 vCPU-minutes."]}}